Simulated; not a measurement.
{"formula": "CsMnBr3", "space_group": "P6_3/mmc", "property": "relaxed structure and ground state", "method": {"name": "PBE+D3", "program": "dft", "in_general": "The crystal is relaxed with density functional theory in a plane-wave PAW code, using PBE+D3, with spin. That is PBE, a GGA functional, with the D3(BJ) correction for dispersion forces. DFT starts from a learned potential's guess (PET-MAD or PET-OMat) where that lies near the starting structure, and from the starting structure too where the guess goes far. A few collinear magnetic orders are tried wherever a moment survives, and the relaxation keeps the starting symmetry unless such an order lowers it. All this is at 0 K, for perfectly ordered crystals, without zero-point energy, spin–orbit coupling or a Hubbard U."}, "values": {"volume_Å3_per_atom": 32.09, "density_g_per_cm3": 4.42, "formation_energy_eV_per_atom": -1.268, "band_gap_eV": 2.1, "least_direct_gap_eV": 2.12, "magnetic_order": "antiferromagnetic", "net_spin_moment_μB_per_formula_unit": 0.0, "largest_atomic_spin_moment_μB": 4.34}, "structure": {"cell": {"a": 7.62, "c": 6.381}, "sites": [["Cs", "2c", "1/3", "2/3", 0.25], ["Mn", "2a", 0, 0, 0], ["Br", "6h", 0.8377, 0.6754, 0.25]], "relaxed_in": "PBE+D3", "starting_structure": "a measured one from the Crystallography Open Database", "before_relaxation": {"space_group": "P6_3/mmc", "cell": {"a": 7.618, "c": 6.519}, "sites": [["Cs", "2c", "1/3", "2/3", 0.25], ["Mn", "2a", 0, 0, 0], ["Br", "6h", 0.847, 0.694, 0.25]]}}, "measured": ["Measured at an unlisted temperature: a = 7.618 Å and c = 6.519 Å (Seifert and Dau, Zeitschrift für anorganische und allgemeine Chemie 391, 302, 1972; COD 1532232). The relaxed volume is 2.1% smaller. In the measured cell, the relaxed fractional coordinates put every atom within 0.13 Å of its measured place."], "notes_on_the_results": {"notes": ["Relaxed CsMnBr₃: space group P6_3/mmc, 10 atoms in the primitive cell, 32.09 Å³ per atom, 4.42 g/cm³", "Neighbours: Cs has 12 Br (6 at 3.81 and 6 at 3.91 Å) [CsBr₁₂ anticuboctahedron]. Mn has 6 Br at 2.67 Å [MnBr₆ octahedron]. Br has 2 Mn at 2.67 Å (73° apart) and 4 Cs (2 at 3.81 and 2 at 3.91 Å). The shortest Mn–Mn distance is 3.19 Å.", "Formation energy: −1.268 eV per atom, from bcc Cs (space group Im-3m), antiferromagnetic γ-Mn (space group I4/mmm, not its usual form) and solid Br₂ (space group Cmce).", "Magnetism: antiferromagnetic, with no net moment. Spins are opposed in all of the Mn–Mn pairs at 3.19 Å. The spins form alternating (102) layers, 2.9 Å apart. The moments within atomic spheres, whose radii are about 0.4 of each atom's shortest bond and so grow with it, are Mn ±4.34 μB.", "This is the lowest state found from six collinear starts. On the structure relaxed from parallel spins, rougher runs with fewer k-points give the states these energies in meV per Mn, by the share of Mn–Mn pairs that are opposed: this order (all at 3.23 Å and 2/3 at 7.62 Å), −60; all at 3.23 Å and none at 7.62 Å, −59; half at 3.23 Å and 2/3 at 7.62 Å, −33; half at 3.23 Å and none at 7.62 Å, −31; parallel, 0. With each relaxed and with the full k-points, this state lies 63 meV per Mn below parallel spins. The list leaves out further states, from −3.5 up.", "Band gap (PBE+D3): 2.10 eV, indirect. The least direct gap is 2.12 eV. That is in the zone of the magnetic cell, which is twice as large as the crystal's primitive cell and folds its bands."]}, "run_times": {"this_calculation": ["PBE+D3 single point, 11 runs (spin-polarised): from 7 s (10 atoms, 3×3×3 k-mesh, light settings) to 39 s (20 atoms, 32 k-points, light settings) on 4 vCPUs, summing to 2.8 min.", "PBE+D3 single point (20 atoms, 72 k-points, spin-polarised): 14 s on 16 vCPUs (AMD EPYC).", "PBE+D3 relaxation (10 atoms, 36 k-points, spin-polarised, 5 steps): 88 s on 4 vCPUs (Intel Xeon).", "PBE+D3 relaxation (20 atoms, 18 k-points, spin-polarised, 5 steps): 19 s on 16 vCPUs (AMD EPYC).", "PBE+D3 single point with band energies, 2 runs (20 atoms, 72 k-points, spin-polarised): 14 s (bands at 19 k-points) and 17 s (bands at 37 k-points) on 16 vCPUs (AMD EPYC).", "s-dftd3, D3 dispersion energies at several volumes (10 atoms): 1 s on 4 vCPUs (Intel Xeon).", "Together these used 34 vCPU-minutes."]}}